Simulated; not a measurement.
{"title": "Diffusion of Y through Ta₂C, by Ta vacancies", "series": ["Guests in Ta₂C, on the Ta site", "Y in conducting carbides, on a metal's site"], "method": "Plane-wave PAW DFT in our DFT code, in a neutral periodic cell of the ideal crystal, of fixed size, at 0 K, with no zero-point energy or spin–orbit coupling. The learned potentials PET-MAD-S 1.6 and PET-OMat-S 1.0 proposed starting structures, and give none of the values. r²SCAN relaxed them with quicker settings: a 2×2×2 k-mesh, a smearing of 0.2 eV, coarser grids, larger cores for a host's late metals, and plane waves that fade out around 390 eV. r²SCAN's energies are single points at those structures, on a 6×6×6 mesh (interpolated from a coarser one) with that cutoff at 390 eV and a search for lower electronic and magnetic states, and are extrapolated from a smearing of 0.1 eV to none. PBEsol, RPBE and optB86b-vdW gave single points on the coarse mesh, with spin only where r²SCAN has moments and with those structures stretched to each one's own lattice, and take r²SCAN's correction for the mesh. As a second code, VASP repeated r²SCAN's single points on the coarse mesh, at 600 eV and with its own PAW datasets, and takes the same correction. It's left out where its run seems to have lost the guest's moment, or didn't converge. Tantalum has 13 valence electrons.", "search": "As the barrier was high, each potential led a search of its own. In the one that is kept, the potential found 30 forms and tried 192 paths between them. Over both, r²SCAN made 35 relaxations, screened the saddles that could matter by single points, and made 18 climbing-image elastic bands, from bent starts. No saddle's vibrations were calculated. The search allows one vacancy, within 5.5 Å of the guest, and at most one host atom on a wrong site, so it leaves out clusters of vacancies. This is diffusion through the perfect lattice, while in a real film grain boundaries are often much faster.", "definitions": "The migration barrier is the highest saddle of the lowest path found on which the guest can travel without end, over the defect's lowest form. The pair has to travel as a whole, so the vacancy must also get round the guest, or leave it and come back. A binding energy is positive where the two attract. The activation energies are the highest saddle over the lone guest on its site, with and without the cost of making the vacancy, and hold at low temperature while few guests are paired. But where a vacancy costs less than the binding energy, most guests on these sites are paired in equilibrium, so the one with equilibrium vacancies counts from the pair, and equals the migration barrier. Clusters aren't allowed for. A guest that prefers another sort of site has to pay that difference too. A removed host atom goes to a reservoir at either of two limits. Each is where the host meets that pure element (body-centred cubic Ta; diamond) or, if that comes first, where the other element's vacancies cost nothing. Each method has its own limits, which are named as in r²SCAN. These are outer bounds, which ignore antisites, the host's other compounds and any that the guest would form. A relaxation volume is by how much the defect would swell the crystal at a fixed shape (which the bulk modulus also assumes), and directions are on the conventional cell's three axes.", "known_errors": "Against measurements, the main method's activation energies with equilibrium vacancies, taken at a pure element's chemical potential or midway between the two and not at these records' narrower limits, were 51% off on average (2.25 eV, and at worst 101% too high, for Mo in MoSi₂) for 10 cases in TiC, ZrC, NbC, NiAl, MoSi₂, TiSi₂, CoSi₂ and TiN, and 9 were too high. That misses our mark for the values. The other functionals erred alike. The cell's size and the search's limits explain a part. The rest, which wasn't tested, is probably that real samples are off stoichiometry, and diffuse by clusters of defects or along boundaries. So diffusion in a real film may be many decades faster. The barrier wasn't checked apart from the other terms. In tests, a final mesh 1.6 times as dense moved 9 barriers by 0.01 eV on average (0.4% of their size, and 0.03 eV at most), and 21 vacancies' formation energies by 0.03 eV on average (1.4% of their size, and 0.13 eV at most). Cells of twice the size moved 14 barriers by 0.09 eV on average (3.0% of their size, and 0.39 eV at most), and 12 vacancies' formation energies by 0.07 eV on average (2.3% of their size, and 0.29 eV at most). VASP in our DFT code's place moved 7 barriers by 0.01 eV on average (0.3% of their size, and 0.02 eV at most), and 4 vacancies' formation energies by 0.01 eV on average (0.3% of their size, and 0.02 eV at most). The search can miss a lower path or form. Of 53 routes that a test searched again, twice as hard and with other potentials, 4 ended with a saddle or a resting form over 0.1 eV lower, and 2 with one that much higher, by up to 23% of the barrier. Binding energies are less sure in proportion. The denser mesh moved 7 of them by 0.03 eV on average (9% of their size, and 0.06 eV at most), and the larger cells moved 10 by 0.04 eV (10%, and 0.14 eV at most).", "host": {"name": "Ta₂C", "structure": "anti-CdI₂ type", "space_group": "P-3m1 (164)", "r²SCAN lattice constants, Å": [3.11, 3.11, 4.942], "r²SCAN bulk modulus, GPa": 270, "supercell": "108 sites, at least 11.85 Å from their images", "formation energy, eV per atom": {"r²SCAN": -0.73, "PBEsol": -0.67, "RPBE": -0.66, "optB86b-vdW": -0.66, "r²SCAN in VASP": -0.73}, "r²SCAN mean Bader charges, e": {"Ta": 1.0, "C": -2.01}, "r²SCAN chemical potentials, in eV from the pure elements'": {"Ta-rich": {"Ta": 0.0, "C": -2.19}, "C-rich": {"Ta": -1.1, "C": 0.0}}}, "values": {"migration barrier, eV": {"r²SCAN": 4.25, "PBEsol": 4.2, "RPBE": 4.06, "optB86b-vdW": 4.03, "r²SCAN in VASP": 4.27}, "vacancy's formation energy, eV": {"against pure Ta": {"r²SCAN": 5.46, "PBEsol": 5.68, "RPBE": 5.16, "optB86b-vdW": 5.49, "r²SCAN in VASP": 5.47}, "Ta-rich": {"r²SCAN": 5.46, "PBEsol": 5.68, "RPBE": 5.16, "optB86b-vdW": 5.49, "r²SCAN in VASP": 5.47}, "C-rich": {"r²SCAN": 4.36, "PBEsol": 4.68, "RPBE": 4.17, "optB86b-vdW": 4.5, "r²SCAN in VASP": 4.37}}, "activation energy with equilibrium vacancies, eV": {"Ta-rich": {"r²SCAN": 8.6, "PBEsol": 8.66, "RPBE": 8.13, "optB86b-vdW": 8.38, "r²SCAN in VASP": 8.64}, "C-rich": {"r²SCAN": 7.51, "PBEsol": 7.66, "RPBE": 7.14, "optB86b-vdW": 7.38, "r²SCAN in VASP": 7.55}}, "binding energy of the lowest pair, eV": {"r²SCAN": 1.11, "PBEsol": 1.22, "RPBE": 1.09, "optB86b-vdW": 1.15, "r²SCAN in VASP": 1.09}, "activation energy at a fixed concentration of vacancies, eV": {"r²SCAN": 3.15, "PBEsol": 2.98, "RPBE": 2.97, "optB86b-vdW": 2.88, "r²SCAN in VASP": 3.17}, "r²SCAN binding energy of a pair 5.39 Å apart, partly with the quicker settings, eV": 0.0, "the path's highest hop that moves the guest": {"in which": "the guest moves 2.87 Å", "its top over the lowest pair, eV": {"r²SCAN": 3.13, "PBEsol": 3.07, "RPBE": 3.03, "optB86b-vdW": 3.06, "r²SCAN in VASP": 3.14}}, "directions": "That barrier is for travel within the (0 0 1) plane or any equivalent. A vacancy that goes further than 5.5 Å from the guest wasn't tried, and might open more directions at that barrier.", "migration barrier in all three dimensions (an upper bound), eV": {"PBEsol": 5.71, "RPBE": 5.57, "optB86b-vdW": 5.67, "r²SCAN in VASP": 5.96}}, "rates": {"about": "Each is log₁₀ of a rate in s⁻¹, as ν exp(−E/kT) with that functional's energy. ν is 3.3 THz, the frequency in a sine-shaped well of the limiting hop's r²SCAN height, length and mass. That leaves out the entropy and the number of equivalent hops, which can add two or more decades, and an error of 0.1 eV is 0.75 decades at 400 °C.", "one pair's passages over the highest saddle": {"100 °C": {"r²SCAN": -44.9, "PBEsol": -44.2, "RPBE": -42.3, "optB86b-vdW": -41.9}, "400 °C": {"r²SCAN": -19.3, "PBEsol": -18.9, "RPBE": -17.9, "optB86b-vdW": -17.6}, "800 °C": {"r²SCAN": -7.5, "PBEsol": -7.2, "RPBE": -6.6, "optB86b-vdW": -6.4}}}, "the lowest form, in r²SCAN": {"form": "The guest is on a site of Ta, 0.33 Å from its centre. Empty site: Ta (2.7 Å from the guest).", "guest's nearest atoms' distances, Å": {"C": [2.38, 2.38, 2.49], "Ta": [2.99, 2.99]}, "guest's moment, μB": 0.12, "relaxation volume, Å³": 4.1, "atoms around the guest (x y z from it, Å)": "C -0.11 1.79 1.56; C 1.50 -0.99 1.56; C -1.70 -0.98 1.54; Ta -0.11 -1.98 -2.24; Ta -1.77 0.90 -2.24; Ta 1.45 2.72 0.33; Ta 3.08 -0.10 0.33; Ta -1.68 2.64 0.30; Ta 1.45 -2.77 0.30; Ta -3.22 -0.07 0.29; Ta -1.67 -2.76 0.29; Ta 1.43 0.83 2.78; Ta -1.65 0.82 2.77; Ta -0.11 -1.84 2.77"}, "the highest saddle, in r²SCAN": {"on a hop in which": "an atom of Ta moves 3.21 Å", "that atom's nearest atoms' distances, Å": {"Ta": [2.55, 2.7, 2.87, 3.11, 3.11], "C": [2.59, 2.73, 3.07, 3.21], "Y": [2.88]}, "guest's nearest atoms' distances, Å": {"C": [2.34, 2.36, 2.37], "Ta": [2.88, 2.99, 3.03]}, "guest's moment, μB": 0.12, "relaxation volume, Å³": 5.0, "atoms around the guest (x y z from it, Å)": "C -0.01 1.83 1.46; C 1.57 -0.99 1.46; C -1.60 -0.97 1.45; Ta 2.58 0.64 -1.12; Ta -1.60 0.89 -2.37; Ta 0.07 -1.90 -2.35; Ta -1.57 2.67 0.18; Ta 1.60 -2.68 0.17; Ta -3.13 -0.05 0.16; Ta -1.53 -2.74 0.16; Ta 1.58 0.83 2.60; Ta 1.53 2.76 0.21; Ta -1.54 0.85 2.66; Ta -0.01 -1.84 2.67"}, "path": {"about": "Energies here are r²SCAN's with the quicker settings, over form A, which is the lowest with the final ones. These hops can be repeated without end, and each round advances the guest by 1.56 Å along [1 0 0] on average.", "forms": {"A": {"energy, eV": 0.0, "form": "The guest is on a site of Ta, 0.33 Å from its centre. Empty site: Ta (2.7 Å from the guest)."}, "B": {"energy, eV": 1.04, "form": "The guest is on a site of Ta, 0.17 Å from its centre. Empty site: Ta (3.0 Å from the guest)."}}, "hops": [{"from": "A", "to": "A", "in which": "the guest moves 2.38 Å", "top, eV": 0.81}, {"from": "A", "to": "B", "in which": "an atom of Ta moves 3.21 Å", "top, eV": 4.28}, {"from": "B", "to": "B", "in which": "the guest moves 2.87 Å", "top, eV": 3.08}, {"from": "B", "to": "A", "in which": "an atom of Ta moves 3.21 Å", "top, eV": 4.28}]}, "run_times": ["r²SCAN relaxation of the perfect supercell, in our DFT code (108 atoms): 64 s on 16 vCPUs (AMD EPYC).", "r²SCAN single points at the full cutoff, on the fine mesh with a search for lower electronic states, and on the coarse mesh, in our DFT code, 2 runs (107 to 108 atoms): 641 to 657 s each on 16 vCPUs (AMD EPYC).", "single points in PBEsol, RPBE, optB86b-vdW, in our DFT code, 2 runs (107 to 108 atoms): 102 to 114 s each on 8 vCPUs (AMD EPYC).", "relaxations of a reference crystal or molecule in each functional, in our DFT code, 8 runs (1 to 8 atoms): 4 to 23 s each on 8 vCPUs (AMD EPYC, Intel Xeon).", "a search for forms and paths with the learned potential PET-OMat-S 1.0, which only proposes structures (107 atoms): 650 s on 8 vCPUs (AMD EPYC).", "a stretch of the search for the lowest path, which is many r²SCAN relaxations and elastic bands, in our DFT code, 2 runs (107 atoms): 212 to 299 s each on one H100.", "a search for forms and paths with the learned potential PET-MAD-S 1.6, which only proposes structures (107 atoms): 3,648 s on 8 vCPUs (AMD EPYC).", "r²SCAN single points at the full cutoff, on the fine mesh with a search for lower electronic states, and on the coarse mesh, in our DFT code, 7 runs (107 to 108 atoms): 28 to 71 s each on one H100.", "single points in PBEsol, RPBE, optB86b-vdW, in our DFT code, 2 runs (107 to 108 atoms): 16 to 62 s each on one H100.", "a search for single sites' forms with the learned potential PET-OMat-S 1.0, which only proposes structures, 2 runs (107 to 108 atoms): 49 to 214 s each on 4 vCPUs (AMD EPYC, Intel Xeon).", "r²SCAN relaxations of one site, in our DFT code, 2 runs (107 to 108 atoms): 95 to 220 s each on 8 vCPUs (AMD EPYC, AMD EPYC 9755)."]}